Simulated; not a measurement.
{"formula": "Mg2Au4ZnSn", "space_group": "R-3m", "property": "electric field gradients and quadrupole couplings", "method": {"name": "r²SCAN", "program": "dft", "known_error": "In our tests on 74 crystals, 83 quadrupole couplings of various elements lay typically 10% from the measured ones, and within 25% four times in five, though small ones can be far off."}, "notes": ["Spin–orbit coupling is left out, which can move the gradients at and beside Au and Sn. In our tests it moved some heavy elements' by next to nothing, and Bi's in Bi₂Se₃ by over half."], "caution": "Some of these results are doubtful; see the notes after them.", "values": {"sites": null}, "structure": {"cell": {"a": 4.615, "c": 23.376}, "sites": [["Mg", "6c", 0, 0, 0.2513], ["Au", "6c", 0, 0, 0.1155], ["Au", "6c", 0, 0, 0.3678], ["Zn", "3a", 0, 0, 0], ["Sn", "3b", 0, 0, 0.5]], "relaxed_in": "r²SCAN", "starting_structure": "a calculated one from the Alexandria database"}, "ground_state": {"method": "r²SCAN", "program": "dft", "energy_above_hull_meV_per_atom": 61, "magnetic_order": "none"}, "notes_on_the_results": {"notes": ["The gradients are for atoms at rest. Vzz is the tensor's principal value of largest size, in 10²¹ V/m², and η its asymmetry. C_Q is the size of eQVzz/h, for ¹⁹⁷Au, which has spin 3/2 and Q = +547 mb (Stone, IAEA, INDC(NDS)-0833, 2021). A site's number counts its element's sites in the structure's order. None is given as a value, since a gradient at Au didn't settle.", "The gradient at Au1 didn't settle, since its Vzz of about +0.05 changes by 0.26 on a coarser mesh of k-points.", "At Au2, Vzz = +6.63 along c (towards a neighbouring Mg) and η = 0, so ¹⁹⁷Au has C_Q = 87.6 MHz and its NQR line at 43.8 MHz.", "By Löwdin's projections, Au2's d orbitals hold 9.80 electrons, and dxy + dx²−y² − (dxz + dyz)/2 − dz² is +0.01, with z along the axis of Vzz. These counts move charge from anions to cations, so they compare only between sites with like neighbours, and to about 0.03 electron. A positive imbalance makes Vzz more positive, but uneven p orbitals, which aren't counted, often outweigh it.", "Vzz at other sites: Mg +0.46, Zn −0.70, Sn +5.66.", "At another element's site that isn't called unsure, a coarser mesh of k-points may change the gradient by up to a quarter, or by 0.04 × 10²¹ V/m² where it is small."]}, "run_times": {"this_property": ["r²SCAN single point with electric field gradients (8 atoms, 2,916 k-points, 800 eV cutoff): 55 s on 16 vCPUs (AMD EPYC).", "r²SCAN single point with electric field gradients (8 atoms, 1,372 k-points, 800 eV cutoff): 52 s on 4 vCPUs (AMD EPYC).", "r²SCAN single point (8 atoms, 784 k-points): 17 s on 4 vCPUs (AMD EPYC).", "Together these used 19 vCPU-minutes."]}}